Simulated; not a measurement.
{"formula": "La2Fe2Al", "space_group": "P4/mbm", "property": "optical response and colour of a metal", "method": {"name": "r²SCAN", "program": "dft", "known_error": "In our tests on 21 metals, its reflectance near 633 nm missed the measured one by 4 percentage points in the median, but by 19 to 28 in copper, TiN and AuAl₂, and in an earlier test by 38 in VN."}, "notes": ["The spectrum is that of independent particles, without local fields or spin–orbit coupling. The free electrons' damping isn't calculated, but taken as 0.1 eV. The transitions between bands are smeared by 0.1 eV, and their lifetimes, which would smooth peaks and dips, are left out.", "A reflectance is a flat surface's at normal incidence, and the colour is that of its mirror reflection in daylight. They and ε are means over polarisations. The film is free-standing and has that mean ε, and the sunlight is AM1.5G. The sphere is far smaller than the wavelength, and a value for a range is a mean over photon energy.", "These are the figures of the magnetic order that is given, and can change much with that order. The plasma energy and colour can be far off if the moments are false. r²SCAN misplaces the f levels of La, so the transitions from or to them are unreliable.", "The lowest plasmon is taken as the first energy at which ε₁ rises through zero with an ε₂ under 2, or under 5 if that zero is sharp. The strongest peak of energy loss can lie far higher. Over 8 eV ε₁ often grazes zero, so the plasmon can be many eV wide, and another zero could have counted. Its energy hasn't been tested against measurement.", "The remaining notes are on the crystal's structure and ground state.", "r²SCAN puts the magnetic metals Cr, Fe and Co too low in energy beside many of their compounds, so one that has been made can seem unstable, most of all where that element is among its competing phases.", "r²SCAN can give a metal moments that are too large, or that the real one lacks, and can choose the wrong order."], "caution": "The crystal's structure or ground state is in some doubt; see the notes after the results.", "structure": {"cell": {"a": 7.092, "c": 4.457}, "sites": [["La", "4g", 0.1857, 0.6857, 0], ["Fe", "4h", 0.383, 0.883, 0.5], ["Al", "2b", 0, 0, 0.5]], "relaxed_in": "r²SCAN", "starting_structure": "a guess, made by putting other elements into a known structure and scaling its cell"}, "values": {"unscreened_plasma_energy_of_free_electrons_eV": 3.51, "least_unscreened_plasma_energy_over_polarisations_eV": 3.18, "polarisation_of_plasmon_and_onset": "along c", "lowest_plasmon_eV": 12.87, "interband_onset_eV": null, "reflectance_percent": {"450 nm": 54, "550 nm": 59, "633 nm": 60, "650 nm": 61}, "permittivity_at_633_nm": {"ε1": -5.4, "ε2": 22}, "interband_ε2": {"0.5 eV": 72, "0.75 eV": 47, "1 eV": 40, "1.25 eV": 33, "1.5 eV": 31, "2 eV": 22, "3 eV": 14, "5 eV": 5.1}, "plasmonic_quality_−ε1/ε2_at_633_nm": 0.24, "colour_CIELAB": {"L*": 81, "a*": 0, "b*": 4, "C*": 4}, "sunlight_absorbed_by_an_opaque_piece_percent": 38, "daylight_through_a_10_nm_film_percent": 22, "width_of_hyperbolic_range_eV": 0.0, "absorption_of_a_small_sphere_in_water_um2_per_um3": {"400 to 700 nm": 16, "700 to 1350 nm": 4.4}, "mean_interband_ε2_from_800_to_2500_nm": 43}, "ground_state": {"method": "r²SCAN", "program": "dft", "energy_above_hull_meV_per_atom": 235, "magnetic_order": "ferromagnetic", "kind_of_order_is_decided_in_this_method": false}, "notes_on_the_results": {"notes": ["The free electrons' plasma energy is 3.51 eV (3.2 across c and 4.1 along c). The plasmon is given for light polarised along c, where the crystal conducts best. That polarisation's ε₁ first rises through zero at 5.03 eV, but with an ε₂ of 5.7 that is too damped to count as a plasmon. The lowest zero that is sharp, or has little loss, is the plasmon at 12.87 eV.", "For light polarised along c, the ε₂ of the transitions between bands is already over 1 at 0.3 eV, the lowest energy that is looked at, so no onset is given. A clear window, in which it stays under 1 just above the plasmon, is looked for only where the plasmon lies under 5 eV.", "At 633 nm, depending on the polarisation, it reflects 61% across c and 59% along c, a contrast of 2 points.", "The absorption of a small sphere of it in water has no strong, clear peak between 0.5 and 5 eV, but rises to 97 μm² per μm³ by 5 eV. The sphere's plasmon needs ε₁ near −3.5 and a small ε₂.", "From 0.89 eV to 1.52 eV, ε₁ is negative for one polarisation and positive for another, and that is the widest of several such stretches. But to count as hyperbolic it has to be larger in size than ε₂ in both, and no such range is 0.05 eV wide. Within that stretch it comes nearest at 1.24 eV, where ε is 5.5 + 34i across c and −14 + 33i along c.", "The remaining notes are on the crystal's structure and ground state.", "The crystal's relaxation moved far from the starting structure.", "The magnetic order is undecided, since the lowest states are too close to rank with confidence."]}, "run_times": {"this_property": ["r²SCAN single point with independent-particle optics (10 atoms, 384 k-points, 96-point k-mesh for the optics, 195 bands, k·p interpolation between the k-points, spin-polarised): 2.5 min on 16 vCPUs (Intel Xeon)."]}}